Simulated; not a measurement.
{"fragment": "CH3CH2CH2CH", "formula": "C4H8", "face": "tetragonal MoSi₂(110)", "about": "Part of a network of reactions for the thermal atomic layer deposition of MoSi2 on itself. The slab was cut from the crystal at rev-vdW-DF2's lattice (a = 3.215, c = 7.867 Å), and is 6.8 Å thick, with its lowest 50% of atoms held and Mo and Si outermost. In rev-vdW-DF2 its surface energy is 8% above that of the lowest face that was tried, (112), at chemical potentials midway between those of the film's equilibria with its two neighbouring solids. In rev-vdW-DF2's tests of this slab with Cl, CO and an adatom, a finer k-mesh than the energies' moved an energy of adsorption by up to 0.005 eV (0.2%), a wider cell (where the site was the same) by 0.007 eV (0.3%), and more held layers by 0.04 eV (2.1%), where the percentages are of those energies' mean size. The film is taken to be this form of the crystal, though it may grow in another, or be amorphous.", "method": "Plane-wave PAW DFT. rev-vdW-DF2 made the structures and vibrations, from starts that learned potentials proposed, and r²SCAN+rVV10, optB88-vdW and RPBE are single points on those structures. optB88-vdW is close kin to rev-vdW-DF2, so their agreement shows little, and RPBE has no dispersion, so it binds large fragments too weakly. A star marks what is adsorbed. Each fragment is alone in its cell on a clean face, where a film that grows is crowded and rough. Energies are electronic, with no zero-point energy unless they say so. The slab is Mo28Si56, with its lowest 42 atoms held, in a cell of 1.25 nm² by 25 Å, with a dipole correction. Its k-mesh is 2×2 shifted for structures and 3×3 for energies, which are extrapolated from a Gaussian smearing of 0.2 eV. Each energy had a search for lower electronic states. rev-vdW-DF2's also tested for a magnet, and the other methods have spin only where it found one. Free molecules and solids were relaxed in rev-vdW-DF2 too, in cells and meshes of their own, and each method has one cutoff for them and the slab. Atoms count as bonded within 1.22 times the sum of their covalent radii plus 0.1 Å, and hollows of different stacking aren't told apart. Wavenumbers are with the slab held still, so by the reduced mass the stretch of a bond to one of its atoms is too low, by up to about half where that atom is much the lighter.", "search": "The learned potential PET-MAD relaxed 112 starts, which were made by docking it at random sites. It then tried 64 changes to the lowest. Another learned potential relaxed 144 more starts. DFT relaxed 5 of the proposed structures.", "known_errors": ["Against 9 binding energies of H, O and small molecules on Ru, Rh and Ir, derived from measurements, the mean absolute error was 0.33 eV (29% of the mean size) in rev-vdW-DF2, 0.49 (43%) in r²SCAN+rVV10, 0.33 (29%) in optB88-vdW and 0.29 (25%) in RPBE. In rev-vdW-DF2, all of them were too strong. RPBE's error is mostly that of NH₃ and two alkanes, which it binds too weakly or not at all. In rev-vdW-DF2, 7 differences between them of over 0.2 eV (0.61 on average) were 25% off, and 100% had the right sign. So rev-vdW-DF2 missed our pass mark (0.2 eV and 25%, with differences under 50% off and 85% right in sign). Trends between faces are barely tested. No measured case had a halogen, a precursor or a large ligand, or was on Mo or a compound.", "A random 75 early fragments were searched again, about three times as hard and from another seed. In rev-vdW-DF2 that found a state over 0.1 eV lower (3% of a mean formation energy) in 6 of them, by at most 0.8 eV. The larger ones among them had had about 50 to 65 starts on PET-MAD, where later ones have 112."], "first_starts_that_became_something_else_on_PET-MAD": {"CH3CH2CHCH2*": 3, "cyclo[CH(CH3)CH2CH2]*": 1}, "formation_energy_eV": {"reaction": "4 CH4(g) → CH3CH2CH2CH* + 4 H2(g)", "rev-vdW-DF2": 2.1, "r²SCAN+rVV10": 2.38, "optB88-vdW": 2.14, "RPBE": 3.53, "range": "1.43 eV, 56% of their mean size (0.28 eV without RPBE)", "signs": "agree"}, "in_rev-vdW-DF2": {"bonded": "C to 1 Mo and 2 Si; H to 1 Mo (×2)", "bonds_to_the_slab_Å": {"C1–Si(s)": [1.94, 1.95], "C1–Mo(s)": [2.43], "H2–Mo(s)": [1.96], "H8–Mo(s)": [2.12]}, "own_bonds_Å": {"C1–H2": 1.19, "C1–C3": 1.53, "C3–C6": 1.53, "C6–C9": 1.52}, "bader_charge_e": -1.29, "bader_charges_e": {"C1": -1.28, "C3": 0.07, "C6": 0.03, "C9": 0.03}, "work_function_eV": {"clean": 4.45, "with_it": 3.99}, "d_band_centre_of_the_bonded_atoms_when_clean_eV": -0.11, "largest_move_of_a_slab_atom_Å": 0.1, "wavenumbers_cm-1": "56 77 146 167 174 243 279 417 475 528 696 769 874 879 1013 1039 1059 1077 1213 1238 1255 1301 1360 1413 1427 1445 1446 1491 2000 2573 2891 2924 2941 2971 3007 3017", "poses_and_their_eV_above_it_on_the_structures_mesh": [["C to 1 Mo and 2 Si; H to 1 Mo (×2)", 0.0], ["C to 1 Mo and 2 Si; H to 1 Mo (×2)", 0.08], ["C to 1 Mo and 2 Si; H to 1 Mo", 0.15], ["C to 1 Mo and 1 Si; H to 1 Mo", 0.31], ["C to 1 Mo and 1 Si; H to 1 Mo", 0.38]], "structure_Å": "C1 0.00 0.00 1.39; H2 0.22 1.13 1.70; C3 -0.05 -0.64 2.79; H4 0.97 -0.64 3.22; H5 -0.67 -0.02 3.46; C6 -0.61 -2.06 2.78; H7 -1.68 -2.04 2.54; H8 -0.06 -2.65 1.97; C9 -0.36 -2.84 4.06; H10 0.71 -2.93 4.28; H11 -0.84 -2.33 4.92; H12 -0.79 -3.85 4.00; Si(s) 1.22 -0.69 0.04; Si(s) -1.40 -0.19 0.06; Mo(s) 0.36 1.89 -0.09; Mo(s) -0.52 -2.73 -0.10"}, "run_times": ["a search for a fragment's poses with the learned potential PET-MAD (96 atoms): 542 s on 16 vCPUs (Intel Xeon).", "relaxations with a learned potential, and not DFT (96 atoms): 23 s on one shared H100.", "rev-vdW-DF2 relaxation of a slab, 6 runs (84 to 96 atoms): 23 to 385 s each on 16 vCPUs (AMD EPYC, Intel Xeon).", "rev-vdW-DF2 single point on a slab, with a search for lower electronic states, 3 runs (84 to 96 atoms): 23 to 323 s each on 16 vCPUs (AMD EPYC).", "r²SCAN+rVV10 single point on a slab, with a search for lower electronic states, 2 runs (84 to 96 atoms): 89 to 124 s each on 16 vCPUs (AMD EPYC).", "optB88-vdW single point on a slab, with a search for lower electronic states, 2 runs (84 to 96 atoms): 34 to 49 s each on 16 vCPUs (AMD EPYC).", "RPBE single point on a slab, with a search for lower electronic states, 2 runs (84 to 96 atoms): 37 to 71 s each on 16 vCPUs (AMD EPYC, Intel Xeon).", "rev-vdW-DF2 force constants of an adsorbate by finite differences in the DFT code, 2 runs (96 atoms): 618 to 1,289 s each on 16 vCPUs (AMD EPYC, Intel Xeon)."]}